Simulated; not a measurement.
{"formula": "Na2Cu2SnS4", "space_group": "C2/m", "property": "Mössbauer parameters", "of": {"nucleus": "119Sn"}, "method": {"name": "r²SCAN", "program": "dft", "known_error": "In our tests its isomer shifts missed 27 measured ones by 0.12 mm/s on average, and its splittings were typically a quarter off, and too large for tin(II)."}, "notes": ["The parameters are for atoms at rest. Velocities are for the γ ray of 23.87 keV. The splitting has the sign of eQVzz, for the excited level's tabulated quadrupole moment Q of −132 mb (Stone, IAEA, INDC(NDS)-0833, 2021).", "The isomer shift is against CaSnO₃ or SnO₂, from the density at the nucleus by a straight line that is fitted to the measured shifts of 27 sites. How well it ranks similar crystals hasn't been tested.", "Spin–orbit coupling is left out, which can move the gradients at and beside Sn. In our tests it moved some heavy elements' by next to nothing, and Bi's in Bi₂Se₃ by over half.", "The remaining notes are on the crystal's structure and ground state.", "r²SCAN puts Cu's and Ag's filled d levels too high, so such a compound's gap is typically 0.6 to 1.1 eV too narrow, and can close."], "values": {"sites": {"Sn": {"isomer_shift_mm_per_s": 1.59, "quadrupole_splitting_mm_per_s": 0.24, "Vzz_1e21_V_per_m2": -2.79, "asymmetry": 0.38, "Vzz_axis": "towards a neighbouring S"}}}, "structure": {"cell": {"a": 14.236, "b": 3.776, "c": 7.231, "beta": 116.93}, "sites": [["Na", "4i", 0.143, 0, 0.548], ["Cu", "4i", 0.3105, 0, 0.0296], ["Sn", "2a", 0, 0, 0], ["S", "4i", 0.2033, 0, 0.1915], ["S", "4i", 0.4893, 0, 0.2432]], "relaxed_in": "r²SCAN", "starting_structure": "a calculated one from the Alexandria database"}, "ground_state": {"method": "r²SCAN", "program": "dft", "energy_above_hull_meV_per_atom": 40, "magnetic_order": "none"}, "notes_on_the_results": {"notes": ["By Löwdin's projections, Sn's valence shell holds 1.28 s and 1.94 p electrons, of which the p orbital along the axis of Vzz holds 0.65 electrons, and the two across it 0.64 each on average. These counts move charge from anions to cations, so they compare only between sites with like neighbours, and to about 0.03 electron. In our tests an imbalance of under 0.2 electron followed the gradient poorly. In a few test crystals an s electron was worth about +3.6 mm/s of shift, and a p electron −0.4."]}, "run_times": {"this_property": ["r²SCAN single point with electric field gradients, 2 runs (9 atoms): 17 s (1,152 k-points) and 61 s (2,592 k-points) on 16 vCPUs (Intel Xeon).", "r²SCAN single point (9 atoms, 512 k-points): 22 s on 16 vCPUs (Intel Xeon).", "Together these used 27 vCPU-minutes."]}}